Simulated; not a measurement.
{"molecule": "PtO2", "what": "How platinum dioxide ionises, takes up an electron and breaks into ions, in the gas", "formula": "O2Pt", "about": "Each species is calculated as one molecule in vacuum, in its lowest form found. Molecules are chosen to fill series, and some have never been made.", "series": ["The ions of MO2, in the gas", "The ions of PtOₙ, in the gas", "Ions by the loss of O from MO2, in the gas", "Ions by the loss of O from PtOₙ, in the gas"], "method": {"program": "PySCF 2.15.1, with density fitting. Our own code converges most of its orbitals, by direct minimisation, moves the atoms, and does some of its sums in a faster order.", "structures": "Relaxed in ωB97X-D3(BJ) and def2-TZVP (def2-SVP on C and H past 12 atoms), with core potentials beyond Kr, and with diffuse s and p functions for an anion. Differences of its forces gave the harmonic vibrations. Hirshfeld's charges and spins rest on spherical, spin-restricted Hartree–Fock atoms in their ground configurations, with fractional fillings.", "search": "A neutral's shapes, conformers and spins were searched with the learned potential OrbMol-v2, and then with DFT. Each ion was relaxed in its likely spins, first in def2-SVP, from the neutral's structure, from forms that the potential proposed and, with up to 8 atoms, from stretched and bent ones. It's the lowest form that any start reached, even if its bonds changed. Other isomers weren't searched for, and may lie lower.", "energies": "Differences of single points on those structures, with all electrons and scalar relativity (X2C), in x2c-TZVPPall with diffuse s, p and d functions (on H, x2c-TZVPall with a diffuse s). Each electronic state is the lowest found in ωB97X-D3(BJ), and the other methods start from it. Open shells are unrestricted, and so is a singlet where that was found to lower it. The main method is ωB97M-V, whose VV10 term is added after convergence, and B2GP-PLYP is a double hybrid. Each species has the spin that is lowest in ωB97M-V, unless all three other functionals put another lower. PBE0, and r²SCAN more so, tend to spread a hole or an extra electron too widely, which makes such ions too stable. An anion counts only if it holds its electron, in ωB97M-V and at its own structure, since the energy of one that doesn't depends on the basis.", "CCSD(T)": "On BHandHLYP's determinant of the same state, in x2c-QZVPPall with diffuse s to f functions (on H, x2c-TZVPPall with diffuse s and p). The empty orbitals are cut to the natural ones with fillings over about 10⁻⁴, and MP2 adds the rest. The valence is correlated, with the outer core of groups 1 to 12 and the filled d shell of groups 13 and 14. It isn't extrapolated to a complete basis.", "shared_terms": "Every method's value includes the same spin–orbit shift, from two-component X2C with Boettger's screening, in a split-valence basis, with 30% exact and 70% non-collinear Slater exchange, whose spin part is scaled where a transition metal's spin would otherwise change. In tests that scaling itself lowered a state by up to 0.14 eV (2% of an ionisation energy), and which states had it isn't recorded. The shift can also miss much of a degenerate level's lowering, which matters most in small radicals of heavy metals. Adiabatic values and thresholds are for 0 K, with the same unscaled zero-point energies. Vertical ones have none. An affinity is positive where the anion lies below the neutral."}, "checks_against_measurements": ["On 24 measured vertical ionisation energies of transition metals' compounds (d⁰ and d¹⁰ halides and oxides, metallocenes and two carbonyls), ωB97M-V is off by a mean of 0.22 eV (2.3%), which passes the limit of 5% that was set beforehand, as do its trends. It had no case like this one, so this counts as unchecked.", "On 23 measured adiabatic ionisation energies of transition metals' compounds (small oxides, carbonyls, Cp compounds and three monofluorides), ωB97M-V is off by a mean of 0.22 eV (2.9%), which passes the limit of 5% that was set beforehand, as do its trends. Its mean signed error is -1.8%, and its largest is 0.68 eV. Its differences between related molecules are 16% off, and 37 of the 38 that are clearly not zero have the right sign. The other methods' mean errors are PBE0-D3(BJ) 2.4% on 23, r²SCAN-D4 2.7% on 23, B2GP-PLYP-D3(BJ) 7.1% on 23, CCSD(T) 1.7% on 14.", "On 36 measured adiabatic electron affinities of transition metals' compounds (mostly oxides and carbonyls, with only two halides), ωB97M-V is off by a mean of 0.20 eV (9.8%), which passes the limit of 12% that was set beforehand, as do its trends. It had no case like this one, so this counts as unchecked.", "On 14 measured vertical detachment energies (two thirds of them of metal halides' closed-shell anions), ωB97M-V is off by a mean of 0.13 eV (2.7%), but that is too few to judge. It gave no value for 1 more. Its mean signed error is -2.0%, and its largest is 0.22 eV. Its differences between related molecules are 17% off, and 5 of the 5 that are clearly not zero have the right sign. The other methods' mean errors are PBE0-D3(BJ) 11.1% on 14, r²SCAN-D4 15.0% on 14, B2GP-PLYP-D3(BJ) 5.4% on 14, CCSD(T) 1.2% on 14.", "On 16 measured thresholds of dissociative ionisation (of halomethanes, three hydrides and three carbonyls), ωB97M-V is off by a mean of 0.25 eV (2.1%), which passes the limit of 3% that was set beforehand, as do its trends. It had no case like this one, so this counts as unchecked.", "Vertical affinities and the other thresholds have no check of their own."], "check_of_the_search": "120 of these molecules, of up to 25 atoms, were drawn at random and calculated again from other starts, with twice the search. Of 63 main-group ones, 59 kept their ionisation energies and adiabatic affinity within 0.05 eV (about 0.5% of an ionisation energy), and in 1 a value changed by over 0.2 eV or only one search found the ion. Of 57 with a transition metal, 54 kept their ionisation energies and adiabatic affinity within 0.05 eV (about 0.5% of an ionisation energy), and in none a value changed by over 0.2 eV or only one search found the ion.", "check_in_a_second_code": "Psi4 1.11 repeated ωB97M-V's single points for 56 small molecules drawn at random, from its own first guess and with no search for the electronic state. Of 99 adiabatic ionisation energies and affinities, 88 agree within 0.02 eV (about 0.2% of an ionisation energy, or 1% of an affinity), and 9 differ by over 0.1 eV. In 8 of those Psi4's total energies are the higher, as they would be if it stopped in a higher state. The median difference is 0.3 meV. ", "doubts": ["Some of these results are doubtful; see the notes after them."], "ionisation": {"vertical_ionisation_energy": {"eV": {"ωB97M-V": 11.36, "PBE0-D3(BJ)": 11.34, "r²SCAN-D4": 11.4, "B2GP-PLYP-D3(BJ)": 13.06, "CCSD(T)": 11.96}, "agreement": "They agree on its sign, and span 1.72 eV (15% of ωB97M-V's).", "of_which_eV": {"spin–orbit": 0.1}}, "adiabatic_ionisation_energy": {"eV": {"ωB97M-V": 11.31, "PBE0-D3(BJ)": 11.32, "r²SCAN-D4": 11.49, "B2GP-PLYP-D3(BJ)": 13.03, "CCSD(T)": 12.08}, "agreement": "They agree on its sign, and span 1.72 eV (15% of ωB97M-V's).", "of_which_eV": {"zero-point": -0.02, "spin–orbit": 0.11}}, "the_ion's_relaxation_from_the_neutral's_structure_in_ωB97M-V_eV": -0.04, "the_orbital_that_is_emptied_in_ωB97M-V": {"percent_on": {"Pt 6s": 42, "Pt 5d": 36, "O 2p": 18, "beyond the free atoms' filled and partly filled shells": 4}, "rms_radius_Å": 1.4, "without_that_electron_it_is_a": "doublet"}}, "attachment": {"vertical_electron_affinity": {"eV": {"ωB97M-V": 2.77, "PBE0-D3(BJ)": 2.67, "r²SCAN-D4": 2.43, "B2GP-PLYP-D3(BJ)": 2.05, "CCSD(T)": 2.2}, "agreement": "They agree on its sign, and span 0.72 eV (26% of ωB97M-V's).", "of_which_eV": {"spin–orbit": 0.12}}, "adiabatic_electron_affinity": {"eV": {"ωB97M-V": 2.98, "PBE0-D3(BJ)": 2.89, "r²SCAN-D4": 2.73, "B2GP-PLYP-D3(BJ)": 2.41, "CCSD(T)": 2.55}, "agreement": "They agree on its sign, and span 0.57 eV (19% of ωB97M-V's).", "of_which_eV": {"zero-point": 0.01, "spin–orbit": 0.11}}, "anion's_vertical_detachment_energy": {"eV": {"ωB97M-V": 3.21, "PBE0-D3(BJ)": 3.13, "r²SCAN-D4": 2.93, "B2GP-PLYP-D3(BJ)": 3.91, "CCSD(T)": 3.17}, "agreement": "They agree on its sign, and span 0.98 eV (31% of ωB97M-V's).", "of_which_eV": {"spin–orbit": 0.11}}, "the_ion's_relaxation_from_the_neutral's_structure_in_ωB97M-V_eV": -0.22, "the_extra_electron's_orbital_in_the_relaxed_anion_in_ωB97M-V": {"percent_on": {"O 2p": 59, "Pt 5d": 40}, "rms_radius_Å": 1.5, "note": "One of the two states is a broken-symmetry singlet, which can make this orbital too local.", "without_that_electron_it_is_a": "singlet"}}, "breaking": {"a_threshold_is": "The least energy that an electron has to bring, for two parts at rest in their lowest forms. An ion can appear later than that, since no barrier or rate of breaking is calculated, and attachment happens only at the molecule's resonances, which aren't calculated either. A negative threshold means that the step gives out energy. To break a bond into neutrals or an ion pair, an electron usually has to excite the molecule first, which can take several eV more than the energy given. Only the breaks that are listed were calculated, and another, such as one within a ligand or the loss of H2 or HX, may need less.", "breaks": [{"parts": [{"species": "PtO", "name": "platinum monoxide", "spins": {"PtO": "triplet", "PtO⁺": "quartet", "PtO⁻": "doublet"}, "in_ωB97M-V_eV": {"adiabatic ionisation energy": 9.63, "adiabatic electron affinity": 2.1}}, {"species": "O", "name": "oxygen atom", "spins": {"O": "triplet", "O⁺": "quartet", "O⁻": "doublet"}, "in_ωB97M-V_eV": {"adiabatic ionisation energy": 13.79, "adiabatic electron affinity": 1.47}}], "thresholds": [{"bond dissociation energy at 0 K": "PtO2 → PtO + O", "eV": {"ωB97M-V": 4.34, "PBE0-D3(BJ)": 4.47, "r²SCAN-D4": 5.04, "B2GP-PLYP-D3(BJ)": 5.37, "CCSD(T)": 5.2}, "agreement": "They agree on its sign, and span 1.03 eV (24% of ωB97M-V's).", "of_which_eV": {"zero-point": -0.07, "spin–orbit": 0.03}}, {"dissociative ionisation": "e⁻ + PtO2 → PtO⁺ + O + 2 e⁻", "eV": {"ωB97M-V": 13.97, "PBE0-D3(BJ)": 14.26, "r²SCAN-D4": 15.1, "B2GP-PLYP-D3(BJ)": 15.5, "CCSD(T)": 15.13}, "agreement": "They agree on its sign, and span 1.53 eV (11% of ωB97M-V's).", "of_which_eV": {"zero-point": -0.08, "spin–orbit": 0.09}, "dissociation_energy_of_PtO2⁺_into_these_in_ωB97M-V_eV": 2.65}, {"dissociative ionisation": "e⁻ + PtO2 → PtO + O⁺ + 2 e⁻", "eV": {"ωB97M-V": 18.12, "PBE0-D3(BJ)": 18.3, "r²SCAN-D4": 18.73, "B2GP-PLYP-D3(BJ)": 19.02, "CCSD(T)": 18.7}, "agreement": "They agree on its sign, and span 0.90 eV (5% of ωB97M-V's).", "of_which_eV": {"zero-point": -0.07, "spin–orbit": 0.03}, "dissociation_energy_of_PtO2⁺_into_these_in_ωB97M-V_eV": 6.81}, {"dissociative attachment": "e⁻ + PtO2 → PtO⁻ + O", "eV": {"ωB97M-V": 2.23, "PBE0-D3(BJ)": 2.39, "r²SCAN-D4": 2.96, "B2GP-PLYP-D3(BJ)": 3.33, "CCSD(T)": 3.0}, "agreement": "They agree on its sign, and span 1.10 eV (49% of ωB97M-V's).", "of_which_eV": {"zero-point": -0.08, "spin–orbit": -0.21}, "dissociation_energy_of_PtO2⁻_into_these_in_ωB97M-V_eV": 5.21}, {"dissociative attachment": "e⁻ + PtO2 → PtO + O⁻", "eV": {"ωB97M-V": 2.87, "PBE0-D3(BJ)": 3.1, "r²SCAN-D4": 3.55, "B2GP-PLYP-D3(BJ)": 4.0, "CCSD(T)": 3.8}, "agreement": "They agree on its sign, and span 1.13 eV (39% of ωB97M-V's).", "of_which_eV": {"zero-point": -0.07, "spin–orbit": 0.03}, "dissociation_energy_of_PtO2⁻_into_these_in_ωB97M-V_eV": 5.85}, {"ion pair": "e⁻ + PtO2 → PtO⁺ + O⁻ + e⁻", "eV": {"ωB97M-V": 12.5, "PBE0-D3(BJ)": 12.89, "r²SCAN-D4": 13.62, "B2GP-PLYP-D3(BJ)": 14.12, "CCSD(T)": 13.73}, "agreement": "They agree on its sign, and span 1.62 eV (13% of ωB97M-V's).", "of_which_eV": {"zero-point": -0.08, "spin–orbit": 0.09}}]}], "notes": ["In ωB97M-V the lowest dissociative ionisation here is e⁻ + PtO2 → PtO⁺ + O + 2 e⁻, at 13.97 eV. It's the lowest in the other methods too.", "In ωB97M-V the lowest dissociative attachment here is e⁻ + PtO2 → PtO⁻ + O, at 2.23 eV. It's the lowest in the other methods too."]}, "structures": [{"species": "PtO2", "spin": "singlet", "spins_relaxed": ["singlet", "triplet", "quintet"], "starts_relaxed": {"by the learned potential": 26, "by DFT": 15}, "in_ωB97X-D3(BJ)": {"parts": [{"part": "Pt", "count": 1, "Hirshfeld_charge_e": 0.47}, {"part": "O", "count": 1, "distances_Å": {"Pt–O": 1.684}, "Hirshfeld_charge_e": -0.24}, {"part": "O", "count": 1, "distances_Å": {"Pt–O": 1.684}, "Hirshfeld_charge_e": -0.24}], "angles_degrees": {"O–Pt–O": [180]}, "zero_point_energy_eV": 0.129, "harmonic_wavenumbers_cm⁻¹": "103 103 797 1072", "atoms_Å": "Pt 0.000 0.000 0.000; O 1.575 -0.144 0.578; O -1.575 0.145 -0.578"}}, {"species": "PtO2⁺", "spin": "doublet", "⟨S²⟩_in_ωB97M-V": 1.85, "spins_relaxed": ["doublet", "quartet", "sextet"], "electronic_energies_of_other_low_spins_over_this_one_eV": {"quartet": {"ωB97M-V": 0.53, "PBE0-D3(BJ)": 0.42, "r²SCAN-D4": 0.34, "B2GP-PLYP-D3(BJ)": 0.1}}, "starts_relaxed": {"by the learned potential": 36, "by DFT": 13}, "in_ωB97X-D3(BJ)": {"parts": [{"part": "Pt", "count": 1, "Hirshfeld_charge_e": 0.96, "Hirshfeld_spin": 0.96}, {"part": "O", "count": 1, "distances_Å": {"Pt–O": 1.755}, "Hirshfeld_charge_e": 0.03, "Hirshfeld_spin": -1.12}, {"part": "O", "count": 1, "distances_Å": {"Pt–O": 1.726}, "Hirshfeld_charge_e": 0.01, "Hirshfeld_spin": 1.16}], "angles_degrees": {"O–Pt–O": [180]}, "zero_point_energy_eV": 0.106, "harmonic_wavenumbers_cm⁻¹": "137 138 661 773", "atoms_Å": "Pt 0.000 0.000 0.000; O 1.648 -0.161 0.581; O -1.621 0.161 -0.573"}}, {"species": "PtO2⁻", "spin": "doublet", "⟨S²⟩_in_ωB97M-V": 0.76, "spins_relaxed": ["doublet", "quartet"], "starts_relaxed": {"by the learned potential": 36, "by DFT": 8}, "in_ωB97X-D3(BJ)": {"parts": [{"part": "Pt", "count": 1, "Hirshfeld_charge_e": 0.01, "Hirshfeld_spin": 0.46}, {"part": "O", "count": 2, "distances_Å": {"Pt–O": 1.75}, "Hirshfeld_charge_e": -0.51, "Hirshfeld_spin": 0.27}], "angles_degrees": {"O–Pt–O": [170]}, "zero_point_energy_eV": 0.12, "harmonic_wavenumbers_cm⁻¹": "63 927 938", "atoms_Å": "Pt 0.000 0.000 0.000; O 1.630 -0.284 0.568; O -1.625 -0.002 -0.648"}}], "notes_on_the_results": {"doubts": ["ωB97M-V is 1.23 eV from CCSD(T) for e⁻ + PtO2 → PtO⁺ + O⁻ + e⁻ (and over 0.35 eV for the adiabatic electron affinity, the vertical electron affinity, the vertical ionisation energy, the adiabatic ionisation energy and 5 more thresholds), so the main value is unsure.", "CCSD(T) is unsure, since its triples move it by 1.34 eV for e⁻ + PtO2 → PtO⁺ + O + 2 e⁻ (and over 0.6 eV for the adiabatic ionisation energy and 5 more thresholds).", "The double hybrid lies 1.65 eV outside the other functionals' range for the vertical ionisation energy (and over 0.6 eV for the anion's vertical detachment energy and the adiabatic ionisation energy). Either side may be wrong, as where one determinant describes a species badly.", "In ωB97M-V, PtO2⁺ is a mixture of spins (⟨S²⟩ is 1.85, against 0.75 for a pure doublet), and no energy is corrected for that.", "In ωB97M-V, PtO2⁺ at the neutral's structure is a mixture of spins (⟨S²⟩ is 1.47, against 0.75 for a pure doublet), and no energy is corrected for that.", "In ωB97M-V, PtO2 at the anion's structure is a mixture of spins (⟨S²⟩ is 0.54, against 0.00 for a pure singlet), and no energy is corrected for that.", "In CCSD(T) the adiabatic ionisation energy is above the vertical one, by up to 0.13 eV in electronic energy, which a method's own lowest structures and states couldn't give. These are single points on ωB97X-D3(BJ)'s, so at least one of the two values is poor there."]}, "run_times": ["search over shapes, conformers and spins, with the learned potential OrbMol-v2, 2 runs (2 to 3 atoms): 13 to 16 s each on 4 vCPUs (AMD EPYC).", "ωB97X-D3(BJ) relaxations of a neutral species, with its vibrations, and its single points in four functionals and with spin–orbit coupling, and its ions at that structure, its Hartree–Fock orbitals and its dipole in small fields, in PySCF, 3 runs (1 to 3 atoms): 36 to 517 s each on 4 vCPUs (AMD EPYC).", "CCSD(T) in a quadruple-zeta basis, in PySCF, 9 runs (2 to 3 atoms): 71 to 324 s each on 8 vCPUs (AMD EPYC).", "search over the ions' shapes, conformers and spins, with the learned potential OrbMol-v2 (3 atoms): 23 s on 4 vCPUs (AMD EPYC).", "ωB97X-D3(BJ) relaxations of a cation, with its vibrations, and its single points in four functionals and with spin–orbit coupling, in PySCF, 3 runs (1 to 3 atoms): 7 to 318 s each on 4 vCPUs (AMD EPYC).", "ωB97X-D3(BJ) relaxations of an anion, with its vibrations, and its single points in four functionals and with spin–orbit coupling, in PySCF, 3 runs (1 to 3 atoms): 10 to 353 s each on 4 vCPUs (AMD EPYC).", "CCSD(T) in a quadruple-zeta basis, in PySCF, 3 runs (1 atoms): 5 to 10 s each on 4 vCPUs (AMD EPYC).", "a repeat of a neutral's Hartree–Fock orbitals, in PySCF (3 atoms): 7 s on 16 vCPUs (AMD EPYC).", "a repeat of two charges' ωB97M-V single points, for the orbital between them, in PySCF (3 atoms): 89 s on 4 vCPUs (Intel Xeon)."]}